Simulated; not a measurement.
{"material": "amorphous Ge₈Si₈Se₇₅Te₉", "family": "selector and phase-change alloys", "design": {"base": "Se", "second": "Ge", "second_percent": 8, "third": "Te", "third_percent": 9, "fourth": "Si", "fourth_percent": 8}, "nominal_atomic_percent": {"Ge": 8.0, "Se": 75.0, "Si": 8.0, "Te": 9.0}, "method": "One cell of this glass, which learned potentials quenched from the melt and DFT then relaxed. One cell's values scatter about the glass's. The melts were cooled under a load, which was chosen to bring six trial glasses near their measured densities. So fast a quench leaves more disorder than a real glass has, and the composition may really crystallise or unmix. VASP then calculated the cells in r²SCAN+rVV10 at one k-point, without spin. A cell counts as relaxed if no force is over 0.15 eV/Å. A learned potential proposes how the ions follow a strain or a field, and directions in which it slides are pinned. That can leave one cell's modulus a fifth too high. The moduli are Voigt's averages, an upper bound. Neighbours are counted within 0.4 Å of the sum of their covalent radii but not across four-membered rings, and their means are over the atoms. The mean bond length averages each kind of bond's median. The formation energy is from the elements' crystals and molecules, whose runs had their own cutoff and k-meshes, with no correction. The electrons' responses are plain r²SCAN's. The spectrum is of independent electrons on a finer mesh, with the empty bands raised by HSE06's shift. Tauc's line is fitted where α is 100,000 to 400,000 per cm. The index is at 1550 nm, from that spectrum alone. The index leaves out the defects' absorption, below the Tauc gap or under 0.25 eV in r²SCAN. A nearly gapless cell's index can be a fifth from the others'.", "check_against_measurements": {"summary": "Against measurements on chalcogenide films and glasses, this method's mean error, and its root-mean-square error in a change, were: density 3% low and 4% (32 cases, and 1 with no value); Young's modulus 14% low and 20% (32 cases); index 7% high and 11% (18 cases); dielectric constant κ 4% high and 24% (8 cases, and 2 with no value); Tauc gap 22% low and 29% (27 cases). Over amorphous materials of all sorts, they were 1% high and 2% for 50 bond lengths, and 1% high and 13% for 53 coordination numbers. Between like materials the Tauc gap did no better than predicting no change. There were too few cases to judge dielectric constant κ. No formation energy or thermal conductivity was compared.", "properties": {"density": {"bar": "met", "least_change_taken_as_resolved": "10%"}, "Young's modulus": {"bar": "missed, with an error in a change of 20%, against a bar of 13% and 44% for predicting no change", "least_change_taken_as_resolved": "22%"}, "refractive index": {"bar": "missed, with an error in a change of 11%, against a bar of 3.5% and 22% for predicting no change", "least_change_taken_as_resolved": "13%"}, "mean bond length": {"bar": "missed, with an error in a change of 2.7% among films, against a bar of 2% and 22% for predicting no change", "least_change_taken_as_resolved": "4%"}, "mean coordination number": {"bar": "missed, with an error in a change of 13% (15% among films), against a bar of 10% and 69% for predicting no change", "least_change_taken_as_resolved": "17%"}}, "failed": {"Tauc gap, between like materials": "an error in a change of 29%, against a bar of 9% and 24% for predicting no change"}}, "atoms_in_the_cell": {"Ge": 8, "Se": 75, "Si": 8, "Te": 9}, "density_g_per_cm3": 4.22, "youngs_modulus_gpa": 14.452, "mean_coordination": 2.38, "mean_bond_length_angstrom": 2.399, "formation_energy_ev_per_atom": -0.105, "bulk_modulus_gpa": 10.204, "shear_modulus_gpa": 5.717, "failures": [], "structure_from_the_learned_potential": {"cubic_cell_side_angstrom": 14.582, "positions_angstrom": {"Ge": [[11.602, 0.656, 2.47], [4.339, 9.554, 11.194], [0.482, 2.04, 7.964], [14.322, 8.701, 5.744], [13.409, 10.208, 9.016], [5.108, 7.691, 3.69], [5.272, 14.081, 7.036], [0.356, 13.979, 6.476]], "Se": [[0.05, 9.983, 14.373], [14.213, 6.318, 5.31], [5.059, 6.089, 12.407], [7.643, 11.713, 9.842], [3.952, 3.294, 0.339], [3.607, 9.32, 0.346], [9.468, 12.475, 1.852], [2.726, 7.663, 3.605], [11.722, 11.829, 9.473], [3.617, 0.614, 5.693], [8.549, 6.141, 9.775], [7.863, 9.447, 5.679], [13.753, 3.693, 9.066], [5.84, 0.152, 0.342], [11.645, 4.164, 5.624], [9.277, 8.995, 7.54], [5.373, 6.278, 1.777], [4.412, 4.895, 5.589], [2.337, 13.216, 5.401], [5.666, 2.454, 11.713], [14.413, 12.072, 0.873], [1.724, 4.832, 11.541], [11.334, 1.897, 12.996], [0.518, 14.42, 8.799], [0.378, 12.41, 11.603], [10.493, 10.244, 14.191], [4.671, 11.715, 12.104], [0.166, 2.887, 14.287], [13.948, 0.153, 2.404], [6.95, 4.749, 8.624], [14.054, 9.905, 3.72], [12.672, 8.616, 7.435], [2.58, 3.092, 8.226], [9.541, 0.135, 10.295], [8.75, 7.342, 14.215], [2.271, 8.536, 11.661], [14.343, 1.602, 5.756], [5.407, 11.897, 6.124], [5.818, 6.789, 5.746], [10.28, 14.374, 0.656], [11.149, 12.278, 3.444], [7.861, 2.765, 9.393], [2.795, 0.457, 12.601], [13.282, 12.347, 5.944], [11.625, 11.844, 12.949], [1.185, 3.456, 2.999], [11.672, 0.365, 11.243], [9.805, 8.554, 12.598], [5.987, 2.002, 3.443], [7.685, 3.636, 0.387], [8.335, 13.118, 11.597], [1.446, 6.675, 8.371], [13.926, 6.276, 2.982], [13.236, 9.016, 11.094], [1.746, 6.174, 0.236], [12.62, 6.807, 13.817], [2.635, 14.39, 1.535], [3.749, 6.53, 8.933], [11.931, 2.994, 2.219], [5.88, 9.929, 3.203], [4.52, 14.062, 9.311], [12.59, 5.41, 11.796], [10.33, 5.976, 6.254], [8.042, 2.554, 2.403], [7.869, 8.296, 9.319], [5.895, 3.073, 5.539], [9.384, 6.549, 4.155], [5.863, 9.711, 0.878], [7.496, 0.213, 6.836], [4.661, 10.163, 8.904], [6.122, 8.175, 12.022], [1.69, 9.805, 6.563], [10.005, 2.71, 8.329], [1.097, 10.865, 8.647], [10.584, 14.538, 4.529]], "Si": [[3.347, 7.27, 1.438], [1.251, 4.595, 9.302], [14.111, 2.373, 1.834], [3.194, 6.512, 11.163], [1.838, 3.942, 0.843], [13.637, 10.804, 12.465], [3.752, 1.04, 0.001], [5.378, 12.067, 9.946]], "Te": [[7.944, 12.263, 5.871], [1.861, 12.939, 13.956], [10.072, 8.976, 3.96], [11.444, 13.322, 7.38], [12.484, 8.352, 2.334], [10.813, 6.01, 0.718], [7.279, 1.543, 13.261], [9.673, 2.508, 5.763], [10.518, 4.061, 11.866]]}}, "structure_relaxed_by_dft": {"cubic_cell_side_angstrom": 14.58, "positions_angstrom": {"Ge": [[11.653, 0.773, 2.65], [4.393, 9.406, 11.289], [0.621, 1.986, 7.906], [14.077, 8.641, 5.77], [13.369, 10.226, 9.017], [5.007, 7.804, 3.696], [5.193, 13.988, 7.16], [0.378, 13.865, 6.489]], "Se": [[0.072, 9.996, 14.361], [13.899, 6.272, 5.385], [5.103, 6.031, 12.691], [7.675, 11.685, 10.179], [3.944, 3.271, 0.227], [3.632, 9.218, 0.243], [9.142, 12.878, 1.948], [2.613, 7.828, 3.556], [11.821, 11.933, 9.6], [3.586, 0.477, 5.722], [9.476, 6.513, 9.148], [7.882, 9.654, 5.372], [13.965, 3.822, 8.812], [5.884, 0.187, 0.514], [10.737, 4.9, 5.478], [8.855, 9.91, 7.547], [5.269, 6.213, 1.923], [4.316, 5.001, 5.694], [2.335, 13.087, 5.382], [5.869, 2.355, 11.769], [14.457, 12.014, 0.965], [1.841, 4.677, 11.482], [10.952, 2.264, 12.926], [0.572, 14.379, 8.799], [0.279, 12.585, 11.764], [10.52, 10.062, 14.222], [4.598, 11.595, 12.211], [0.124, 2.839, 14.449], [13.959, 0.111, 2.53], [7.794, 4.98, 8.365], [13.716, 9.8, 3.723], [12.483, 8.631, 7.516], [2.795, 2.876, 8.268], [9.429, 0.059, 10.38], [8.883, 7.096, 14.108], [2.314, 8.338, 11.609], [14.411, 1.493, 5.736], [5.53, 11.793, 6.325], [5.63, 6.984, 5.831], [10.472, 14.43, 0.756], [10.715, 12.203, 3.536], [8.257, 2.944, 9.351], [2.818, 0.366, 12.674], [13.272, 12.252, 6.051], [11.532, 11.788, 13.039], [1.436, 3.329, 3.093], [11.467, 0.514, 11.433], [9.891, 8.407, 12.561], [5.931, 2.12, 3.539], [7.68, 3.696, 0.541], [8.229, 13.21, 11.88], [2.011, 6.529, 8.207], [14.076, 6.187, 3.055], [13.337, 9.074, 11.127], [1.679, 6.095, 0.279], [12.77, 6.703, 13.653], [2.69, 14.322, 1.6], [4.19, 6.314, 9.12], [12.149, 3.107, 2.669], [5.822, 9.999, 3.087], [4.447, 13.934, 9.423], [12.891, 5.353, 11.6], [8.597, 5.879, 5.305], [8.037, 2.621, 2.553], [7.979, 8.342, 9.016], [5.811, 3.2, 5.631], [8.685, 6.849, 3.185], [5.887, 9.535, 0.788], [7.344, 0.312, 6.951], [4.788, 10.038, 9.008], [6.221, 8.004, 12.008], [1.438, 9.941, 6.376], [10.328, 2.285, 8.207], [1.121, 10.582, 8.621], [10.627, 14.478, 4.622]], "Si": [[3.288, 7.234, 1.444], [1.528, 4.526, 9.196], [14.228, 2.338, 2.049], [3.36, 6.343, 11.258], [1.871, 3.88, 0.902], [13.584, 10.873, 12.517], [3.78, 0.983, 0.063], [5.391, 11.976, 10.079]], "Te": [[7.88, 12.618, 5.618], [1.891, 12.842, 14.014], [9.99, 8.962, 3.852], [11.481, 13.351, 7.455], [12.495, 8.042, 2.22], [11.009, 5.658, 0.428], [7.377, 1.547, 13.444], [9.734, 2.582, 5.784], [10.631, 4.365, 11.472]]}}, "run_times": ["melt and quench on a learned NEP in LAMMPS, and an anneal on PET-MAD-S 1.6, 6 runs (100 atoms): 641 to 1,455 s each on 4 vCPUs (AMD EPYC, Intel Xeon).", "r²SCAN+rVV10 relaxation in VASP, 6 runs (100 atoms): 829 to 2,202 s each on 16 vCPUs (AMD EPYC).", "r²SCAN response to a field in VASP, 4 runs (100 atoms): 1,357 to 3,701 s each on 16 vCPUs (AMD EPYC).", "r²SCAN+rVV10 force constants in VASP, 4 runs (100 atoms): 528 to 1,025 s each on 16 vCPUs (AMD EPYC, Intel Xeon).", "r²SCAN+rVV10 elastic constants in VASP, 6 runs (100 atoms): 669 to 2,875 s each on 16 vCPUs (AMD EPYC, Intel Xeon).", "HSE06 levels in VASP, 4 runs (100 atoms): 212 to 247 s each on 16 vCPUs (AMD EPYC, Intel Xeon).", "r²SCAN optical spectrum in VASP, 4 runs (100 atoms): 616 to 1,067 s each on 16 vCPUs (AMD EPYC)."]}